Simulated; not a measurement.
{"formula": "LaMg2Cu2Ge2", "space_group": "R-3m", "property": "orbital make-up of the electronic states", "method": {"name": "r²SCAN, with Löwdin's projections of the states", "program": "our DFT code", "known_error": "In our tests on 61 crystals, our DFT code and VASP agreed within 0.05 eV on a centre and 1 point on a share nine times in ten, but another choice of orbitals often changes a share by 10 to 60% of itself, and typically moves a centre by 0.1 eV, or by 0.3 for an early metal's d and 0.7 for a metal's p."}, "notes": ["Our DFT code projects the states on free atoms' orbitals, made orthogonal by Löwdin's method, and our own script averages over energy, so counts and shares are approximate.", "A shell's centre is the mean energy of the middle 80% of its filled states, over all its element's atoms, and its marks are the means around their 10% and 90% points. Its count includes its share of the bonds, so a formally empty shell has one too.", "Energies are from the Fermi level, and states are counted down to −12 eV, or −17 for La 5d, Ge 4s and Ge 4p. A shell may have gaps between its marks, so its centre is a mean and needn't be a level. Weight in a distant band can pull a mark far out, and the centre too.", "Densities of states are of both spins, and are converged to about 5%, except beside narrow peaks and in dips. Those at the Fermi level are averaged over about 0.1 eV, so beside a steep edge they take in its tail.", "The rest of the states lies in shells that aren't named, such as most elements' outer s, or in no orbital, as between the atoms. Most metals' empty p shells aren't projected on, so their neighbours' counts and shares take in part of that weight.", "The d shell of La is wide enough to take in part of the neighbours' states, so its weight in the filled states and at the Fermi level can be too high.", "The f shell of La is empty in the free atom, so its count is mixed in from other states, and its weight in the filled states and at the Fermi level depends much on the projection."], "values": {"filled_shells": {"La 5d": {"electrons_per_atom": 2.3, "centre_eV": -2.46, "lower_mark_eV": -7.5, "upper_mark_eV": -0.3}, "La 4f": {"electrons_per_atom": 0.2, "centre_eV": -1.92, "lower_mark_eV": -5.1, "upper_mark_eV": -0.3}, "Cu 3d": {"electrons_per_atom": 9.8, "centre_eV": -3.5, "lower_mark_eV": -4.3, "upper_mark_eV": -2.6}, "Ge 4s": {"electrons_per_atom": 1.5, "centre_eV": -9.12, "lower_mark_eV": -10.1, "upper_mark_eV": -4.5}, "Ge 4p": {"electrons_per_atom": 3.7, "centre_eV": -3.06, "lower_mark_eV": -5.4, "upper_mark_eV": -1.2}}, "states_at_the_fermi_level_per_eV_per_atom": 0.23, "mean_states_per_eV_per_atom_in_ranges_from_the_fermi_level": {"−1.5 to 0 eV": 0.29, "−0.3 to 0 eV": 0.23, "0 to 0.3 eV": 0.25, "0 to 1.5 eV": 0.35}, "shares_at_the_fermi_level_percent": {"La 5d": 46, "Ge 4p": 17, "Cu 3d": 7, "La 4f": 4, "Ge 4s": 1, "the rest": 24}, "states_at_the_fermi_level_per_eV_per_atom_of_its_element": {"La 5d": 0.76, "La 4f": 0.067, "Cu 3d": 0.058, "Ge 4s": 0.007, "Ge 4p": 0.14}}, "structure": {"cell": {"a": 4.275, "c": 25.09}, "sites": [["La", "3a", 0, 0, 0], ["Mg", "6c", 0, 0, 0.1359], ["Cu", "6c", 0, 0, 0.4245], ["Ge", "6c", 0, 0, 0.2522]], "relaxed_in": "r²SCAN", "starting_structure": "a calculated one from the Alexandria database"}, "ground_state": {"method": "r²SCAN", "program": "our DFT code", "energy_above_hull_meV_per_atom": 30, "magnetic_order": "none"}, "notes_on_the_results": {"notes": ["Within 1.5 eV of the Fermi level the density of states, per eV and atom and averaged over about 0.1 eV, is highest (0.79) at the lower end of that range. Within 1.5 eV of the Fermi level it is lowest (0.15) at +0.60 eV."]}, "run_times": {"this_property": ["Our DFT code, r²SCAN single point with density of states (7 atoms, 10×10×10 k-mesh, 18×18×18 k-mesh for the density of states): 26 s on 16 vCPUs (AMD EPYC)."]}}